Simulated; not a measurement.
{"formula": "Cu4SiP8", "space_group": "I4_1/a", "property": "point defect", "of": {"defect": "Si vacancy"}, "method": {"name": "r²SCAN supercell at one k-point, searched from several starting structures in PBEsol, corrected for its size, and set against HSE06's band edges", "program": "VASP 6.6.1, with our DFT code for the band edges and the permittivity, and pydefect 0.10.1 for the correction", "known_error": "This sort of defect wasn't checked systematically, but donors' levels deeper than 0.1 eV were 0.4 eV from measured ones on average, and anion vacancies' 0.6 eV; formation energies were 0.5 eV off for Schottky and Frenkel pairs, nearly all in halides, and a like calculation of neutral oxygen vacancies was 0.8 eV off."}, "notes": ["Charges from +2 to −4 were calculated, in a supercell of 78 atoms whose images lie 12.1 Å apart. There, at one mean-value k-point, away from Γ, VASP relaxed 23 defect structures with PBEsol, and then, with r²SCAN, the best at each charge that the defect held. A relaxation stops, often at its first step in the second functional, once it is predicted to gain under 4 meV more in the first or 8 meV in the second, and that gain is counted. One that runs out of steps may have up to 50 meV left. The size correction (after Kumagai and Oba) uses a static permittivity of 15.1 to 15.5 by axis.", "The remaining notes are on the crystal's structure and ground state.", "The gap in r²SCAN is typically 20 to 30% too narrow, by our tests."], "caution": "Some of these results are doubtful; see the notes after them.", "structure": {"origin_choice": 2, "cell": {"a": 12.182, "c": 5.7}, "sites": [["Cu", "16f", 0.0121, 0.0481, 0.6893], ["Si", "4a", 0, 0.25, 0.125], ["P", "16f", 0.0886, 0.1356, 0.3715], ["P", "16f", 0.1536, 0.4776, 0.1041]], "relaxed_in": "r²SCAN", "starting_structure": "a calculated one from the Materials Project"}, "values": {"host_band_gap_eV": 1.92, "stable_charges": null, "transition_levels": [{"charges": "-2/-3", "above_valence_band_eV": null, "below_conduction_band_eV": null}, {"charges": "-3/-4", "above_valence_band_eV": 1.75, "below_conduction_band_eV": 0.18}], "formation_energy_with_fermi_level_at_valence_band_top_eV": {"-2": null, "-3": 7.01, "-4": 8.76}, "formation_energy_with_fermi_level_in_mid_gap_eV": null, "growth_for_these_energies": {"favours_the_defect": "most", "chemical_potentials_from_elements_at_0_K_eV": {"Si": -0.46}, "in_equilibrium_with": ["the phases into which the crystal would decompose, in its place", "solid Cu₂P from Alexandria", "solid CuP₂ from the Materials Project", "solid CuSi₂P₃ from Alexandria"]}, "unpaired_electrons": {"-2": 2, "-3": 1, "-4": 0}}, "ground_state": {"method": "r²SCAN", "program": "our DFT code", "energy_above_hull_meV_per_atom": 8, "magnetic_order": "none"}, "notes_on_the_results": {"notes": ["Aligned by the mean electrostatic potential, HSE06's valence-band top lies 0.41 eV below r²SCAN's, and its conduction-band bottom 0.08 eV above r²SCAN's, whose gap is 1.43 eV with the supercell's settings. Unless it is said below, a deep level stays put while those edges move, so its depth changes by that edge's shift.", "It isn't known whether the defect can turn positive. It isn't clear whether one of its orbitals shifts with a band edge from r²SCAN to HSE06, which leaves its formation energy and its level (−1/−3) unsettled.", "At a charge of −1, with three unpaired electrons and 49% of the atoms' spin on four P, its 4 nearest P (at first 2.25 Å away) move about 0.1 Å inwards. At a charge of −3, with one unpaired electron and 43% of the atoms' spin on two P, its 4 nearest P (at first 2.25 Å away) move about 0.15 Å inwards. At a charge of −4, its 4 nearest P (at first 2.25 Å away) move about 0.2 Å inwards.", "These energies put the crystal 8 meV per atom above its competing phases of other formulas, which is within the functional's error, so it is taken as level with them, which narrows the chemical potentials' range or fixes them.", "At a charge of −2 the defect can capture an electron from the conduction-band bottom, which frees 1.00 eV. Its luminescence isn't settled, since its level (−2/−3) turns on whether one of its orbitals moves with a band edge, which is in doubt, so these numbers are only for information. The atoms then move, by 0.9 amu^½ Å in mass-weighted distance, and give 0.10 eV to phonons, so the emission peaks at 0.89 eV. Of that relaxation, 0.05 eV is the correction for the cell's size, mostly for the ions' polarisation beyond it. The motion and its forces are only those within the cell. They relax too little within the cell for the phonons' energy to be told from noise, but by a classical estimate the band is 0.17 eV wide at half its height at 300 K. As it came, that energy is 29 meV, for a Huang–Rhys factor of 3.6, which is only for information. The two states' parabolas cross 1.9 eV up, which is the classical barrier to capture without light. Any error in HSE06's gap passes into these energies. This capture is at the level (−2/−3), 0.93 eV above the valence-band top and 1.00 eV below the conduction-band bottom. That isn't among the levels above, since the state at a charge of −2 misses being stable by 0.28 eV where it comes nearest. In that state, with two unpaired electrons and 46% of the atoms' spin on four P, its 4 nearest P (at first 2.25 Å away) move about 0.15 Å inwards.", "That near the conduction-band bottom, and at so high a charge, (−3/−4) may not lie in the gap at all, given the error of the correction for the cell's size.", "These further numbers aren't settled. By r²SCAN's own states, at +2, +1, 0, −1, −2, −3 and −4, (0/−1) lies 0.54 eV inside the valence band. A carrier in a wide orbital is counted from its band edge there, and moves with it from r²SCAN to HSE06. The energy of so spread a hole depends on the cell. At its one k-point, the perfect crystal's highest filled level lies 0.14 eV below the valence-band top.", "The charge −2 misses being stable by 0.28 eV. But its hole is taken to move with the valence-band top from r²SCAN to HSE06, which adds 0.41 eV, while those at −1 aren't, in much the same structure. So it may be stable, and its energy and levels aren't settled. Two or more of the vacancy's holes can bond the anions around it in many ways, and the search began from few of those. In our tests on cations' vacancies a wider one lowered some states by over 1 eV, and changed the stable charges of 25 of 38, mostly by adding a positive one low in the gap. So at the charges that hold that many holes the energy may be too high, and a stable charge or a level may be missing or wrong. Whether a charge more positive than −2 is stable isn't known, since that turns on an energy that this method can't give.", "These numbers aren't settled, and are only for information. The charges that came out stable are 0, −1, −3 and −4. With the Fermi level at the valence-band top, the formation energy came out at 5.57 eV at a charge of +2, 5.29 eV at +1, 4.43 eV or less at 0, 4.59 eV at −1 and 6.08 eV at −2. A bound isn't a run's energy, but that of the next charge with a weakly bound carrier added. Counted from the valence-band top, the runs put the level (−1/−3) at 1.21 eV. In mid-gap the formation energy came out at 3.63 eV.", "The size correction reaches 2.5 eV, so the energy at a charge of −3 and −4 is less sure. Each charge's spin was chosen at a k-point that splits degenerate levels, and in PBEsol unless another came close there, so a higher one may be the true one."]}, "run_times": {"this_property": ["Our DFT code, r²SCAN single point (26 atoms, 24 k-points): 16 s on 4 vCPUs (AMD EPYC).", "Our DFT code, HSE06 single point with band energies (26 atoms, 45 k-points, bands at 4 k-points): 5.0 min on 16 vCPUs (AMD EPYC).", "Our DFT code, r²SCAN single point with band energies (26 atoms, 45 k-points, bands at 4 k-points): 15 s on 4 vCPUs (AMD EPYC).", "Our DFT code, r²SCAN DFPT Γ-point phonons, permittivity and Born charges with their ground state (26 atoms, 45 k-points, further k-points of its own for the field's response): 1.7 min on 16 vCPUs (AMD EPYC).", "pydefect, finite-size charge corrections, 28 runs: 2 s each on 4 vCPUs, summing to 56 s.", "Its runs, timed or not, include those on the perfect crystal, and any on an element, but not those behind its hull of competing phases."]}}